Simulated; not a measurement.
{"formula": "Rb3AcF7", "space_group": "Cm", "property": "magnetic ground state among collinear orders", "method": {"name": "r²SCAN", "program": "dft", "known_error": "On oxides and halides that come out as metals without a U in our tests, it told rightly whether a magnet has a net moment or is an antiferromagnet in 25 of 44, and gave moments to 32 of 38 that have no magnetic order."}, "notes": ["The moments are spins alone, and a site's is that within a sphere whose radius is about 0.4 of its atom's shortest bond.", "A label such as F1 counts that element's sites, in the structure's order.", "The values with spin–orbit coupling rest on a further run, with no atom moved and the spins started along c. All the others leave it out.", "r²SCAN can give a metal moments that are too large, or that the real one lacks, and can choose the wrong order."], "caution": "Some of these results are doubtful; see the notes after them.", "structure": {"cell": {"a": 9.274, "b": 8.854, "c": 7.544, "beta": 125.08}, "sites": [["Rb", "2a", 0, 0, 0], ["Rb", "4b", 0.0034, 0.2677, 0.5198], ["Ac", "2a", 0.4553, 0, 0.9837], ["F", "2a", 0.135, 0, 0.7492], ["F", "2a", 0.3604, 0, 0.2231], ["F", "2a", 0.6427, 0, 0.8549], ["F", "4b", 0.1348, 0.3041, 0.2439], ["F", "4b", 0.3674, 0.2268, 0.7679]], "relaxed_in": "r²SCAN", "starting_structure": "a calculated one from the Alexandria database"}, "values": {"magnetic_order": "ferromagnetic", "kind_of_order_is_decided_in_this_method": false, "net_moment_μB_per_formula_unit": 1.0, "magnetisation_T": 0.046, "site_moments_μB": {"Ac": 0.06, "F1": 0.11, "F2": 0.1, "F3": 0.11, "F4": 0.16, "F5": 0.15}, "spin_polarisation_at_fermi_level_percent": -100, "whole_band_gap_of_the_insulating_spin_eV": 7.02, "with_spin_orbit": {"sizes_of_spin_moments_μB": {"F": 0.12}, "net_spin_moment_μB_per_formula_unit": 0.96}, "without_it_on_the_same_k_points": {"sizes_of_spin_moments_μB": {"F": 0.13}, "net_spin_moment_μB_per_formula_unit": 1.0}, "list_of_orders": [{"order": "parallel spins", "energy_meV_per_magnetic_atom": 0}, {"order": "spins opposed in none of the F4–F5 pairs at 2.98 Å, none at 3.31 Å and all of the F5–F5 pairs at 4.66 Å (0.2 μB on only half of the F)", "energy_meV_per_magnetic_atom": 1.7}, {"order": "spins opposed in none of the F4–F5 pairs at 2.98 Å, all at 3.31 Å and none of the F5–F5 pairs at 4.66 Å (0.2 μB on only half of the F)", "energy_meV_per_magnetic_atom": 2.5}, {"order": "spins opposed in all of the F4–F5 pairs at 2.98 Å, none at 3.31 Å and none of the F5–F5 pairs at 4.66 Å (0.2 μB on only half of the F)", "energy_meV_per_magnetic_atom": 5.8}]}, "ground_state": {"method": "r²SCAN", "program": "dft", "energy_above_hull_meV_per_atom": 108}, "notes_on_the_results": {"notes": ["By their coarse meshes of k-points, the list's energies can be several meV off.", "The polarisation is averaged over about 0.1 eV, and is negative since it favours the minority spin.", "The magnetic order is undecided, since the lowest states are too close to rank with confidence. One of them has opposed spins and no net moment, and the values are for another.", "This is the lowest state found from 16 collinear starts. The list's distances and energies, per F, are from rougher runs with fewer k-points, on the structure relaxed from parallel spins. With the full k-points, and relaxed only where that promised a gain, the best other state lies 1.6 meV per F higher. The list leaves out further states, from +4.0 up.", "The ground state's Fermi level lies less than 0.1 eV below a gap of about 6.6 eV, with 1 hole between them for every 11 atoms. It is a half-metal, with its gap in the majority spin. The crystal's carriers and moments are those of holes in its anions' p bands. A functional without exact exchange spreads such holes too far, and so can a hybrid on the same symmetric structure. A real crystal would probably trap them, on single anions or in bonds between two, and not be a magnetic metal.", "Spin–orbit coupling takes the ground state's density of states at the Fermi level from 1.14 to 0.72 per eV per atom. So large a change may come from a sharp peak, and is then unreliable."]}}